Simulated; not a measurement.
{"series": "Wet etching of Si(OH)₃–SiH₃, with 3 further water molecules", "what_changes": "the etchant", "about": "These values are gathered from the members' own records, and the series may have further members that aren't given here. A pair of members is compared in the methods that have both. The methods disagree on it if two put it in opposite orders, each by more than any stated margin, and it's otherwise too close to tell if one is within that margin. Signs are counted likewise. A percentage is null where the mean size is within the margin. Agreement between methods doesn't show that they're right.", "quantities": [{"quantity": "the free-energy barrier at 25 °C, in kJ/mol, as the largest rise from the separate reactants, their complex or an intermediate", "methods_and_checks": ["Each cluster is a free molecule, whose name gives the bond that breaks after a dash, or as atoms 1 and 2 of its SMILES, and one step's rate isn't a film's etch rate. The functionals' values are def2-TZVPD single points by PySCF 2.15.1, in SMD water unless another continuum is named, on B3LYP-D4's structures, which a learned potential proposed, and with B3LYP-D4's vibrations. Any CCSD(T) is Psi4 1.11's DLPNO, with MP2's correction to the basis limit and ωB97M-V's solvation. The separate reactants are the cluster alone, and the etchant with its waters, each at 1 mol/L but for water, which is pure. Every method's barrier is along the path whose top is the lowest found by ωB97M-V, though it may start from a minimum beside that path, and every method's highest free energy is on that same path, which needn't be the lowest by the other methods. These calculations missed their check against measurements. ωB97M-V's barriers are 13 kJ/mol (17%) off on average for molecules in water, and order 49 of 53 clearly different pairs rightly, but its differences are about as far off as the measured ones are large. Against films' etch rates it's 27 kJ/mol (30%) off for Si, Ge and their compounds, and 44 (54%) too low for metals' oxides. It orders only 24 of 35 clear pairs of films rightly, and wrongly makes nitride faster than silica in dilute HF, and Ge slower than Si in H₂O₂.", {"for": ["OH⁻", "H₃O⁺ (hydrolysis)", "water, helped by HF", "water, helped by F⁻", "water, helped by H₃PO₄", "water, helped by NH₃", "water, helped by ethylenediamine", "OH⁻ with N(CH₃)₄⁺"], "about": "Water's own path also runs in such a bath, so a barrier above water's doesn't mean that this etchant slows the step."}, {"for": ["H₃O⁺ (hydrolysis)"], "about": "H₃O⁺ has to stay beside the bond, and one of its own few waters attacks, so its barrier is probably higher than in a bath. "}, {"for": ["two HF", "HF with H₃O⁺", "F⁻ with NH₄⁺", "HF₂⁻ with NH₄⁺", "HF with HCl", "HF with acetic acid", "HCl", "OH⁻ with N(CH₃)₄⁺", "H₂O₂ with H₃O⁺, as an oxidant", "H₂O₂ with HF, as an oxidant", "H₂O₂ with F⁻, as an oxidant", "H₂O₂ with NH₃, as an oxidant", "H₂O₂ with HCl, as an oxidant", "peracetic acid with HF, as an oxidant"], "about": "The etchant's parts start together, and the cost of bringing them together from a dilute bath is left out."}, {"for": ["H₂O₂, as an oxidant", "peracetic acid, as an oxidant", "H₂O₂ with H₃O⁺, as an oxidant", "H₂O₂ with HF, as an oxidant", "H₂O₂ with F⁻, as an oxidant", "H₂O₂ with NH₃, as an oxidant", "H₂O₂ with HCl, as an oxidant", "peracetic acid with HF, as an oxidant"], "about": "In our oxidations by peroxides, ωB97M-V is on average 14 kJ/mol (about 12% of the barrier) above CCSD(T) at 100 highest saddles whose O–O is over 1.7 Å, by up to 49, but on average level with it at 292 shorter ones. So a barrier with a long O–O is probably too high, and its choice between two mechanisms with unlike O–O lengths is unreliable."}, {"for": ["H₂O₂, as an oxidant", "peracetic acid, as an oxidant", "H₂O₂ with H₃O⁺, as an oxidant", "H₂O₂ with HF, as an oxidant", "H₂O₂ with F⁻, as an oxidant", "H₂O₂ with NH₃, as an oxidant", "H₂O₂ with HCl, as an oxidant", "peracetic acid with HF, as an oxidant", "HOCl, as an oxidant", "ClO⁻, as an oxidant", "Cl₂, as an oxidant", "Br₂, as an oxidant"], "about": "The products' complex is the lowest oxidised form that was found, which may lie further steps beyond the last saddle."}, {"for": ["HOCl, as an oxidant", "ClO⁻, as an oxidant"], "about": "The search sought only the transfer of the oxidant's O, and not of its Cl, which may be much faster."}], "members": [{"member": "water", "note": "Associative.", "ωB97M-V": 97.6, "PBE0-D3(BJ)": 94.2, "r²SCAN-D4": 89.8, "LC-ωPBE-D3(BJ)": 112.4, "CCSD(T)": 111.8, "ωB97M-V in C-PCM": 103.9}, {"member": "OH⁻", "note": "Associative.", "ωB97M-V": 45.4, "PBE0-D3(BJ)": 53.9, "r²SCAN-D4": 49.3, "LC-ωPBE-D3(BJ)": 49.2, "CCSD(T)": 51.3, "ωB97M-V in C-PCM": 47.2}, {"member": "H₃O⁺ (hydrolysis)", "note": "Associative.", "PBE0-D3(BJ)": 138.2, "r²SCAN-D4": 135.2, "LC-ωPBE-D3(BJ)": 156.0, "CCSD(T)": 154.0, "ωB97M-V in C-PCM": 158.2}, {"member": "HF", "note": "Associative.", "ωB97M-V": 71.5, "PBE0-D3(BJ)": 73.0, "r²SCAN-D4": 67.6, "LC-ωPBE-D3(BJ)": 91.0, "CCSD(T)": 82.6, "ωB97M-V in C-PCM": 79.7}, {"member": "F⁻", "note": "Associative.", "ωB97M-V": 46.8, "PBE0-D3(BJ)": 51.3, "r²SCAN-D4": 46.4, "LC-ωPBE-D3(BJ)": 71.0, "CCSD(T)": 55.3, "ωB97M-V in C-PCM": 39.3}, {"member": "HF₂⁻", "note": "Associative.", "ωB97M-V": 56.5, "PBE0-D3(BJ)": 57.8, "r²SCAN-D4": 54.4, "LC-ωPBE-D3(BJ)": 79.4, "CCSD(T)": 67.9, "ωB97M-V in C-PCM": 53.1}, {"member": "two HF", "note": "Associative. Its zero leaves out the coming together of HF and HF from a dilute bath, whose free energy is +4 kJ/mol by ωB97M-V at 1 mol/L, from three waters round each.", "ωB97M-V": 78.6, "PBE0-D3(BJ)": 81.7, "r²SCAN-D4": 75.3, "LC-ωPBE-D3(BJ)": 100.0, "CCSD(T)": 88.3, "ωB97M-V in C-PCM": 90.0}, {"member": "H₂F₃⁻", "note": "Associative.", "ωB97M-V": 50.9, "PBE0-D3(BJ)": 54.8, "r²SCAN-D4": 47.8, "LC-ωPBE-D3(BJ)": 76.4, "CCSD(T)": 57.5, "ωB97M-V in C-PCM": 54.4}, {"member": "HF with H₃O⁺", "note": "Associative. Its zero leaves out the coming together of HF and H₃O⁺ from a dilute bath, whose free energy is +21 kJ/mol by ωB97M-V at 1 mol/L, from three waters round each.", "ωB97M-V": 94.3, "PBE0-D3(BJ)": 100.4, "r²SCAN-D4": 98.8, "LC-ωPBE-D3(BJ)": 118.8, "CCSD(T)": 103.2, "ωB97M-V in C-PCM": 119.4}, {"member": "F⁻ with NH₄⁺", "note": "Associative. Its zero leaves out the coming together of F⁻ and NH₄⁺ from a dilute bath, whose free energy is −6 kJ/mol by ωB97M-V at 1 mol/L, from three waters round each.", "ωB97M-V": 63.6, "PBE0-D3(BJ)": 66.2, "r²SCAN-D4": 65.4, "LC-ωPBE-D3(BJ)": 88.1, "CCSD(T)": 73.1, "ωB97M-V in C-PCM": 54.0}, {"member": "HF₂⁻ with NH₄⁺", "note": "Associative. Its zero leaves out the coming together of HF₂⁻ and NH₄⁺ from a dilute bath, whose free energy is +11 kJ/mol by ωB97M-V at 1 mol/L, from three waters round each.", "ωB97M-V": 73.9, "PBE0-D3(BJ)": 81.7, "r²SCAN-D4": 71.6, "LC-ωPBE-D3(BJ)": 99.4, "ωB97M-V in C-PCM": 83.0}, {"member": "HF with HCl", "note": "Associative. Its zero leaves out the coming together of Cl⁻, H₃O⁺ and HF from a dilute bath, whose free energy is +45 kJ/mol by ωB97M-V at 1 mol/L, from three waters round each.", "ωB97M-V": 89.3, "PBE0-D3(BJ)": 95.7, "r²SCAN-D4": 92.6, "LC-ωPBE-D3(BJ)": 114.6, "CCSD(T)": 93.9, "ωB97M-V in C-PCM": 107.0}, {"member": "HF with acetic acid", "note": "Associative. Its zero leaves out the coming together of C₂H₄O₂ and HF from a dilute bath, whose free energy is +5 kJ/mol by ωB97M-V at 1 mol/L, from three waters round each.", "ωB97M-V": 68.1, "PBE0-D3(BJ)": 70.1, "r²SCAN-D4": 67.2, "LC-ωPBE-D3(BJ)": 87.4, "ωB97M-V in C-PCM": 78.5}, {"member": "water, helped by HF", "note": "Associative. Its record lists a doubt.", "ωB97M-V": 105.4, "PBE0-D3(BJ)": 101.9, "r²SCAN-D4": 97.1, "LC-ωPBE-D3(BJ)": 120.0, "CCSD(T)": 119.7, "ωB97M-V in C-PCM": 112.4}, {"member": "water, helped by F⁻", "note": "Associative.", "ωB97M-V": 89.3, "PBE0-D3(BJ)": 87.7, "r²SCAN-D4": 83.8, "LC-ωPBE-D3(BJ)": 108.6, "CCSD(T)": 100.6, "ωB97M-V in C-PCM": 73.4}, {"member": "H₃PO₄", "note": "Associative. Its record lists a doubt.", "ωB97M-V": 97.9, "PBE0-D3(BJ)": 94.5, "r²SCAN-D4": 91.7, "LC-ωPBE-D3(BJ)": 113.7, "ωB97M-V in C-PCM": 101.4}, {"member": "water, helped by H₃PO₄", "note": "Associative.", "ωB97M-V": 100.8, "PBE0-D3(BJ)": 97.7, "r²SCAN-D4": 95.1, "LC-ωPBE-D3(BJ)": 114.3, "ωB97M-V in C-PCM": 104.3}, {"member": "HCl", "note": "Direct. Its zero leaves out the coming together of Cl⁻ and H₃O⁺ from a dilute bath, whose free energy is +22 kJ/mol by ωB97M-V at 1 mol/L, from three waters round each.", "ωB97M-V": 120.7, "PBE0-D3(BJ)": 122.3, "r²SCAN-D4": 125.2, "LC-ωPBE-D3(BJ)": 132.9, "CCSD(T)": 129.8, "ωB97M-V in C-PCM": 126.3}, {"member": "NH₃", "note": "Associative.", "ωB97M-V": 95.0, "PBE0-D3(BJ)": 96.9, "r²SCAN-D4": 96.5, "LC-ωPBE-D3(BJ)": 112.9, "CCSD(T)": 107.5, "ωB97M-V in C-PCM": 96.7}, {"member": "water, helped by NH₃", "note": "Associative.", "ωB97M-V": 63.0, "PBE0-D3(BJ)": 60.1, "r²SCAN-D4": 52.1, "LC-ωPBE-D3(BJ)": 66.1, "CCSD(T)": 73.4, "ωB97M-V in C-PCM": 66.8}, {"member": "water, helped by ethylenediamine", "note": "Associative.", "ωB97M-V": 51.3, "PBE0-D3(BJ)": 57.6, "r²SCAN-D4": 50.4, "LC-ωPBE-D3(BJ)": 57.3, "ωB97M-V in C-PCM": 44.6}, {"member": "OH⁻ with N(CH₃)₄⁺", "note": "Associative. Its zero leaves out the coming together of C₄H₁₂N⁺ and OH⁻ from a dilute bath, whose free energy is +6 kJ/mol by ωB97M-V at 1 mol/L, from three waters round each.", "ωB97M-V": 49.9, "PBE0-D3(BJ)": 58.1, "r²SCAN-D4": 54.1, "LC-ωPBE-D3(BJ)": 53.0, "ωB97M-V in C-PCM": 54.0}, {"member": "NH₂O⁻", "note": "Associative. Its record lists a doubt.", "ωB97M-V": 39.3, "PBE0-D3(BJ)": 54.2, "r²SCAN-D4": 54.7, "LC-ωPBE-D3(BJ)": 56.7, "CCSD(T)": 47.2, "ωB97M-V in C-PCM": 42.5}, {"member": "HO₂⁻, keeping its O–O bond", "note": "Associative.", "ωB97M-V": 41.8, "PBE0-D3(BJ)": 54.2, "r²SCAN-D4": 53.7, "LC-ωPBE-D3(BJ)": 62.5, "CCSD(T)": 49.5, "ωB97M-V in C-PCM": 35.9}, {"member": "H₂O₂, as an oxidant", "note": "Oxidation in several steps.", "ωB97M-V": 104.3, "PBE0-D3(BJ)": 88.9, "r²SCAN-D4": 57.4, "LC-ωPBE-D3(BJ)": 125.7, "CCSD(T)": 100.8, "ωB97M-V in C-PCM": 99.8}, {"member": "peracetic acid, as an oxidant", "note": "Oxidation in several steps.", "ωB97M-V": 83.9, "PBE0-D3(BJ)": 82.4, "r²SCAN-D4": 75.1, "LC-ωPBE-D3(BJ)": 92.2, "CCSD(T)": 94.6, "ωB97M-V in C-PCM": 87.0}, {"member": "H₂O₂ with H₃O⁺, as an oxidant", "note": "Oxidation in several steps. Its zero leaves out the coming together of H₂O₂ and H₃O⁺ from a dilute bath, whose free energy is +17 kJ/mol by ωB97M-V at 1 mol/L, from three waters round each.", "ωB97M-V": 99.9, "PBE0-D3(BJ)": 83.9, "r²SCAN-D4": 65.4, "LC-ωPBE-D3(BJ)": 115.9, "ωB97M-V in C-PCM": 99.7}, {"member": "H₂O₂ with HF, as an oxidant", "note": "Oxidation in several steps. Its zero leaves out the coming together of HF and H₂O₂ from a dilute bath, whose free energy is +10 kJ/mol by ωB97M-V at 1 mol/L, from three waters round each.", "ωB97M-V": 98.6, "PBE0-D3(BJ)": 79.5, "r²SCAN-D4": 54.5, "LC-ωPBE-D3(BJ)": 118.4, "ωB97M-V in C-PCM": 98.6}, {"member": "H₂O₂ with F⁻, as an oxidant", "note": "Oxidation in several steps. Its zero leaves out the coming together of F⁻ and H₂O₂ from a dilute bath, whose free energy is −6 kJ/mol by ωB97M-V at 1 mol/L, from three waters round each.", "ωB97M-V": 95.0, "PBE0-D3(BJ)": 82.9, "r²SCAN-D4": 56.9, "LC-ωPBE-D3(BJ)": 123.6, "CCSD(T)": 87.5, "ωB97M-V in C-PCM": 80.8}, {"member": "H₂O₂ with NH₃, as an oxidant", "note": "Oxidation in several steps. Its zero leaves out the coming together of NH₃ and H₂O₂ from a dilute bath, whose free energy is +3 kJ/mol by ωB97M-V at 1 mol/L, from three waters round each.", "ωB97M-V": 55.9, "PBE0-D3(BJ)": 49.5, "r²SCAN-D4": 41.0, "LC-ωPBE-D3(BJ)": 77.9, "ωB97M-V in C-PCM": 55.0}, {"member": "H₂O₂ with HCl, as an oxidant", "note": "Oxidation in several steps. Its zero leaves out the coming together of Cl⁻, H₃O⁺ and H₂O₂ from a dilute bath, whose free energy is +42 kJ/mol by ωB97M-V at 1 mol/L, from three waters round each.", "ωB97M-V": 90.4, "PBE0-D3(BJ)": 74.7, "r²SCAN-D4": 58.2, "LC-ωPBE-D3(BJ)": 107.0, "ωB97M-V in C-PCM": 82.8}, {"member": "peracetic acid with HF, as an oxidant", "note": "Oxidation in several steps. Its zero leaves out the coming together of C₂H₄O₃ and HF from a dilute bath, whose free energy is +7 kJ/mol by ωB97M-V at 1 mol/L, from three waters round each.", "ωB97M-V": 81.6, "PBE0-D3(BJ)": 68.3, "r²SCAN-D4": 56.4, "LC-ωPBE-D3(BJ)": 93.3, "ωB97M-V in C-PCM": 86.5}, {"member": "HOCl, as an oxidant", "note": "Oxidation in one step.", "ωB97M-V": 75.5, "PBE0-D3(BJ)": 71.1, "r²SCAN-D4": 58.9, "LC-ωPBE-D3(BJ)": 78.5, "CCSD(T)": 83.3, "ωB97M-V in C-PCM": 78.6}, {"member": "ClO⁻, as an oxidant", "note": "Oxidation in one step.", "ωB97M-V": 34.7, "PBE0-D3(BJ)": 40.5, "r²SCAN-D4": 30.2, "LC-ωPBE-D3(BJ)": 43.5, "CCSD(T)": 40.0, "ωB97M-V in C-PCM": 34.5}, {"member": "Cl₂, as an oxidant", "note": "Oxidation in one step.", "ωB97M-V": 84.5, "PBE0-D3(BJ)": 59.5, "r²SCAN-D4": 44.2, "LC-ωPBE-D3(BJ)": 97.3, "CCSD(T)": 85.0, "ωB97M-V in C-PCM": 85.1}, {"member": "Br₂, as an oxidant", "note": "Oxidation in one step. Its record lists a doubt.", "ωB97M-V": 82.7, "PBE0-D3(BJ)": 54.9, "r²SCAN-D4": 38.3, "LC-ωPBE-D3(BJ)": 94.7, "ωB97M-V in C-PCM": 82.2}]}, {"quantity": "the path's highest free energy above the separate reactants at 25 °C, in kJ/mol", "methods_and_checks": ["Each cluster is a free molecule, whose name gives the bond that breaks after a dash, or as atoms 1 and 2 of its SMILES, and one step's rate isn't a film's etch rate. The functionals' values are def2-TZVPD single points by PySCF 2.15.1, in SMD water unless another continuum is named, on B3LYP-D4's structures, which a learned potential proposed, and with B3LYP-D4's vibrations. Any CCSD(T) is Psi4 1.11's DLPNO, with MP2's correction to the basis limit and ωB97M-V's solvation. The separate reactants are the cluster alone, and the etchant with its waters, each at 1 mol/L but for water, which is pure. Every method's barrier is along the path whose top is the lowest found by ωB97M-V, though it may start from a minimum beside that path, and every method's highest free energy is on that same path, which needn't be the lowest by the other methods. These calculations missed their check against measurements. ωB97M-V's barriers are 13 kJ/mol (17%) off on average for molecules in water, and order 49 of 53 clearly different pairs rightly, but its differences are about as far off as the measured ones are large. Against films' etch rates it's 27 kJ/mol (30%) off for Si, Ge and their compounds, and 44 (54%) too low for metals' oxides. It orders only 24 of 35 clear pairs of films rightly, and wrongly makes nitride faster than silica in dilute HF, and Ge slower than Si in H₂O₂.", {"for": ["OH⁻", "H₃O⁺ (hydrolysis)", "water, helped by HF", "water, helped by F⁻", "water, helped by H₃PO₄", "water, helped by NH₃", "water, helped by ethylenediamine", "OH⁻ with N(CH₃)₄⁺"], "about": "Water's own path also runs in such a bath, so a barrier above water's doesn't mean that this etchant slows the step."}, {"for": ["H₃O⁺ (hydrolysis)"], "about": "H₃O⁺ has to stay beside the bond, and one of its own few waters attacks, so its barrier is probably higher than in a bath. "}, {"for": ["two HF", "HF with H₃O⁺", "F⁻ with NH₄⁺", "HF₂⁻ with NH₄⁺", "HF with HCl", "HF with acetic acid", "HCl", "OH⁻ with N(CH₃)₄⁺", "H₂O₂ with H₃O⁺, as an oxidant", "H₂O₂ with HF, as an oxidant", "H₂O₂ with F⁻, as an oxidant", "H₂O₂ with NH₃, as an oxidant", "H₂O₂ with HCl, as an oxidant", "peracetic acid with HF, as an oxidant"], "about": "The etchant's parts start together, and the cost of bringing them together from a dilute bath is left out."}, {"for": ["H₂O₂, as an oxidant", "peracetic acid, as an oxidant", "H₂O₂ with H₃O⁺, as an oxidant", "H₂O₂ with HF, as an oxidant", "H₂O₂ with F⁻, as an oxidant", "H₂O₂ with NH₃, as an oxidant", "H₂O₂ with HCl, as an oxidant", "peracetic acid with HF, as an oxidant"], "about": "In our oxidations by peroxides, ωB97M-V is on average 14 kJ/mol (about 12% of the barrier) above CCSD(T) at 100 highest saddles whose O–O is over 1.7 Å, by up to 49, but on average level with it at 292 shorter ones. So a barrier with a long O–O is probably too high, and its choice between two mechanisms with unlike O–O lengths is unreliable."}, {"for": ["H₂O₂, as an oxidant", "peracetic acid, as an oxidant", "H₂O₂ with H₃O⁺, as an oxidant", "H₂O₂ with HF, as an oxidant", "H₂O₂ with F⁻, as an oxidant", "H₂O₂ with NH₃, as an oxidant", "H₂O₂ with HCl, as an oxidant", "peracetic acid with HF, as an oxidant", "HOCl, as an oxidant", "ClO⁻, as an oxidant", "Cl₂, as an oxidant", "Br₂, as an oxidant"], "about": "The products' complex is the lowest oxidised form that was found, which may lie further steps beyond the last saddle."}, {"for": ["HOCl, as an oxidant", "ClO⁻, as an oxidant"], "about": "The search sought only the transfer of the oxidant's O, and not of its Cl, which may be much faster."}], "members": [{"member": "water", "ωB97M-V": 97.6, "PBE0-D3(BJ)": 94.2, "r²SCAN-D4": 89.8, "LC-ωPBE-D3(BJ)": 112.4, "CCSD(T)": 111.8, "ωB97M-V in C-PCM": 103.9}, {"member": "OH⁻", "ωB97M-V": 31.3, "PBE0-D3(BJ)": 36.2, "r²SCAN-D4": 27.8, "LC-ωPBE-D3(BJ)": 40.4, "CCSD(T)": 37.2, "ωB97M-V in C-PCM": 26.9}, {"member": "H₃O⁺ (hydrolysis)", "PBE0-D3(BJ)": 138.2, "r²SCAN-D4": 135.2, "LC-ωPBE-D3(BJ)": 156.0, "CCSD(T)": 154.0, "ωB97M-V in C-PCM": 158.2}, {"member": "HF", "ωB97M-V": 71.5, "PBE0-D3(BJ)": 73.0, "r²SCAN-D4": 67.6, "LC-ωPBE-D3(BJ)": 91.0, "CCSD(T)": 82.6, "ωB97M-V in C-PCM": 79.7}, {"member": "F⁻", "ωB97M-V": 46.8, "PBE0-D3(BJ)": 51.3, "r²SCAN-D4": 46.4, "LC-ωPBE-D3(BJ)": 71.0, "CCSD(T)": 55.3, "ωB97M-V in C-PCM": 39.3}, {"member": "HF₂⁻", "ωB97M-V": 56.5, "PBE0-D3(BJ)": 57.8, "r²SCAN-D4": 54.4, "LC-ωPBE-D3(BJ)": 79.4, "CCSD(T)": 67.9, "ωB97M-V in C-PCM": 53.1}, {"member": "two HF", "ωB97M-V": 78.6, "PBE0-D3(BJ)": 81.7, "r²SCAN-D4": 75.3, "LC-ωPBE-D3(BJ)": 100.0, "CCSD(T)": 88.3, "ωB97M-V in C-PCM": 90.0}, {"member": "H₂F₃⁻", "ωB97M-V": 50.9, "PBE0-D3(BJ)": 54.8, "r²SCAN-D4": 47.4, "LC-ωPBE-D3(BJ)": 76.4, "CCSD(T)": 57.5, "ωB97M-V in C-PCM": 54.4}, {"member": "HF with H₃O⁺", "ωB97M-V": 94.3, "PBE0-D3(BJ)": 100.4, "r²SCAN-D4": 98.8, "LC-ωPBE-D3(BJ)": 118.8, "CCSD(T)": 103.2, "ωB97M-V in C-PCM": 119.4}, {"member": "F⁻ with NH₄⁺", "ωB97M-V": 63.6, "PBE0-D3(BJ)": 66.2, "r²SCAN-D4": 65.4, "LC-ωPBE-D3(BJ)": 88.1, "CCSD(T)": 73.1, "ωB97M-V in C-PCM": 54.0}, {"member": "HF₂⁻ with NH₄⁺", "ωB97M-V": 73.9, "PBE0-D3(BJ)": 81.7, "r²SCAN-D4": 71.6, "LC-ωPBE-D3(BJ)": 99.4, "ωB97M-V in C-PCM": 83.0}, {"member": "HF with HCl", "ωB97M-V": 89.3, "PBE0-D3(BJ)": 95.7, "r²SCAN-D4": 92.6, "LC-ωPBE-D3(BJ)": 114.6, "CCSD(T)": 93.9, "ωB97M-V in C-PCM": 107.0}, {"member": "HF with acetic acid", "ωB97M-V": 68.1, "PBE0-D3(BJ)": 70.1, "r²SCAN-D4": 67.2, "LC-ωPBE-D3(BJ)": 87.4, "ωB97M-V in C-PCM": 78.5}, {"member": "water, helped by HF", "ωB97M-V": 105.4, "PBE0-D3(BJ)": 101.9, "r²SCAN-D4": 97.1, "LC-ωPBE-D3(BJ)": 120.0, "CCSD(T)": 119.7, "ωB97M-V in C-PCM": 112.4}, {"member": "water, helped by F⁻", "ωB97M-V": 89.3, "PBE0-D3(BJ)": 87.7, "r²SCAN-D4": 83.8, "LC-ωPBE-D3(BJ)": 108.6, "CCSD(T)": 100.6, "ωB97M-V in C-PCM": 73.4}, {"member": "H₃PO₄", "ωB97M-V": 97.9, "PBE0-D3(BJ)": 94.5, "r²SCAN-D4": 91.7, "LC-ωPBE-D3(BJ)": 113.7, "ωB97M-V in C-PCM": 101.4}, {"member": "water, helped by H₃PO₄", "ωB97M-V": 100.8, "PBE0-D3(BJ)": 97.7, "r²SCAN-D4": 95.1, "LC-ωPBE-D3(BJ)": 114.3, "ωB97M-V in C-PCM": 104.3}, {"member": "HCl", "ωB97M-V": 120.7, "PBE0-D3(BJ)": 122.3, "r²SCAN-D4": 125.2, "LC-ωPBE-D3(BJ)": 132.9, "CCSD(T)": 129.8, "ωB97M-V in C-PCM": 126.3}, {"member": "NH₃", "ωB97M-V": 95.0, "PBE0-D3(BJ)": 96.9, "r²SCAN-D4": 96.5, "LC-ωPBE-D3(BJ)": 112.9, "CCSD(T)": 107.5, "ωB97M-V in C-PCM": 96.7}, {"member": "water, helped by NH₃", "ωB97M-V": 63.0, "PBE0-D3(BJ)": 60.1, "r²SCAN-D4": 52.1, "LC-ωPBE-D3(BJ)": 66.1, "CCSD(T)": 73.4, "ωB97M-V in C-PCM": 66.8}, {"member": "water, helped by ethylenediamine", "ωB97M-V": 49.2, "PBE0-D3(BJ)": 46.2, "r²SCAN-D4": 38.0, "LC-ωPBE-D3(BJ)": 51.8, "ωB97M-V in C-PCM": 44.0}, {"member": "OH⁻ with N(CH₃)₄⁺", "ωB97M-V": 28.1, "PBE0-D3(BJ)": 33.5, "r²SCAN-D4": 25.6, "LC-ωPBE-D3(BJ)": 36.4, "ωB97M-V in C-PCM": 17.8}, {"member": "NH₂O⁻", "ωB97M-V": 16.6, "PBE0-D3(BJ)": 26.1, "r²SCAN-D4": 25.5, "LC-ωPBE-D3(BJ)": 36.1, "CCSD(T)": 25.2, "ωB97M-V in C-PCM": 12.1}, {"member": "HO₂⁻, keeping its O–O bond", "ωB97M-V": 38.6, "PBE0-D3(BJ)": 45.9, "r²SCAN-D4": 42.4, "LC-ωPBE-D3(BJ)": 62.3, "CCSD(T)": 47.3, "ωB97M-V in C-PCM": 26.8}, {"member": "H₂O₂, as an oxidant", "ωB97M-V": 104.3, "PBE0-D3(BJ)": 88.9, "r²SCAN-D4": 57.4, "LC-ωPBE-D3(BJ)": 125.7, "CCSD(T)": 100.8, "ωB97M-V in C-PCM": 99.8}, {"member": "peracetic acid, as an oxidant", "ωB97M-V": 83.9, "PBE0-D3(BJ)": 82.4, "r²SCAN-D4": 75.1, "LC-ωPBE-D3(BJ)": 92.2, "CCSD(T)": 94.6, "ωB97M-V in C-PCM": 87.0}, {"member": "H₂O₂ with H₃O⁺, as an oxidant", "ωB97M-V": 99.9, "PBE0-D3(BJ)": 83.9, "r²SCAN-D4": 65.4, "LC-ωPBE-D3(BJ)": 115.9, "ωB97M-V in C-PCM": 99.7}, {"member": "H₂O₂ with HF, as an oxidant", "ωB97M-V": 98.6, "PBE0-D3(BJ)": 79.5, "r²SCAN-D4": 54.5, "LC-ωPBE-D3(BJ)": 118.4, "ωB97M-V in C-PCM": 98.6}, {"member": "H₂O₂ with F⁻, as an oxidant", "ωB97M-V": 95.0, "PBE0-D3(BJ)": 82.9, "r²SCAN-D4": 56.9, "LC-ωPBE-D3(BJ)": 123.6, "CCSD(T)": 87.5, "ωB97M-V in C-PCM": 80.8}, {"member": "H₂O₂ with NH₃, as an oxidant", "ωB97M-V": 55.9, "PBE0-D3(BJ)": 49.5, "r²SCAN-D4": 41.0, "LC-ωPBE-D3(BJ)": 77.9, "ωB97M-V in C-PCM": 55.0}, {"member": "H₂O₂ with HCl, as an oxidant", "ωB97M-V": 90.4, "PBE0-D3(BJ)": 74.7, "r²SCAN-D4": 58.2, "LC-ωPBE-D3(BJ)": 107.0, "ωB97M-V in C-PCM": 82.8}, {"member": "peracetic acid with HF, as an oxidant", "ωB97M-V": 81.6, "PBE0-D3(BJ)": 68.3, "r²SCAN-D4": 56.4, "LC-ωPBE-D3(BJ)": 93.3, "ωB97M-V in C-PCM": 86.5}, {"member": "HOCl, as an oxidant", "ωB97M-V": 75.5, "PBE0-D3(BJ)": 71.1, "r²SCAN-D4": 58.9, "LC-ωPBE-D3(BJ)": 78.5, "CCSD(T)": 83.3, "ωB97M-V in C-PCM": 78.6}, {"member": "ClO⁻, as an oxidant", "ωB97M-V": 34.7, "PBE0-D3(BJ)": 40.5, "r²SCAN-D4": 30.2, "LC-ωPBE-D3(BJ)": 43.5, "CCSD(T)": 40.0, "ωB97M-V in C-PCM": 34.5}, {"member": "Cl₂, as an oxidant", "ωB97M-V": 84.5, "PBE0-D3(BJ)": 59.5, "r²SCAN-D4": 44.2, "LC-ωPBE-D3(BJ)": 97.3, "CCSD(T)": 85.0, "ωB97M-V in C-PCM": 85.1}, {"member": "Br₂, as an oxidant", "ωB97M-V": 82.7, "PBE0-D3(BJ)": 54.9, "r²SCAN-D4": 38.3, "LC-ωPBE-D3(BJ)": 94.7, "ωB97M-V in C-PCM": 82.2}]}, {"quantity": "the free energy of the whole reaction with the neutral reagent, between separate molecules with no explicit water at 25 °C, in kJ/mol", "methods_and_checks": ["Each cluster is a free molecule, whose name gives the bond that breaks after a dash, or as atoms 1 and 2 of its SMILES, and one step's rate isn't a film's etch rate. The functionals' values are def2-TZVPD single points by PySCF 2.15.1, in SMD water unless another continuum is named, on B3LYP-D4's structures, which a learned potential proposed, and with B3LYP-D4's vibrations. Any CCSD(T) is Psi4 1.11's DLPNO, with MP2's correction to the basis limit and ωB97M-V's solvation. The separate reactants are the cluster alone, and the etchant with its waters, each at 1 mol/L but for water, which is pure.", "Against eight measured equilibria, ωB97M-V's net reactions are 28 kJ/mol (109%) too favourable for the four in which HF replaces a borate's OH, and 6 (47%) off on average for the rest.", {"for": ["HF"], "about": "Against the NBS tables (Wagman et al., J. Phys. Chem. Ref. Data 11, Suppl. 2, 1982), ωB97M-V in SMD hydrates a lone HF 14 kJ/mol (43%) too weakly, and a water 4 kJ/mol (16%) too strongly, which by itself makes the side with HF too high."}], "members": [{"member": "water", "ωB97M-V": -129.6, "PBE0-D3(BJ)": -109.9, "r²SCAN-D4": -124.5, "LC-ωPBE-D3(BJ)": -115.9, "CCSD(T)": -125.7, "ωB97M-V in C-PCM": -133.7}, {"member": "HF", "ωB97M-V": -163.8, "PBE0-D3(BJ)": -142.8, "r²SCAN-D4": -160.7, "LC-ωPBE-D3(BJ)": -148.9, "CCSD(T)": -160.9, "ωB97M-V in C-PCM": -165.5}, {"member": "H₃PO₄", "ωB97M-V": -122.2, "PBE0-D3(BJ)": -102.9, "r²SCAN-D4": -116.1, "LC-ωPBE-D3(BJ)": -110.3, "CCSD(T)": -120.0, "ωB97M-V in C-PCM": -128.1}, {"member": "HCl", "ωB97M-V": -119.9, "PBE0-D3(BJ)": -105.2, "r²SCAN-D4": -115.1, "LC-ωPBE-D3(BJ)": -107.9, "CCSD(T)": -115.4, "ωB97M-V in C-PCM": -118.4}, {"member": "NH₃", "ωB97M-V": -85.2, "PBE0-D3(BJ)": -67.7, "r²SCAN-D4": -77.2, "LC-ωPBE-D3(BJ)": -74.8, "CCSD(T)": -80.9, "ωB97M-V in C-PCM": -83.6}, {"member": "H₂O₂, as an oxidant", "ωB97M-V": -546.9, "PBE0-D3(BJ)": -521.1, "r²SCAN-D4": -536.5, "LC-ωPBE-D3(BJ)": -535.5, "CCSD(T)": -557.8, "ωB97M-V in C-PCM": -549.1}, {"member": "peracetic acid, as an oxidant", "ωB97M-V": -550.3, "PBE0-D3(BJ)": -522.1, "r²SCAN-D4": -530.3, "LC-ωPBE-D3(BJ)": -539.9, "CCSD(T)": -558.4, "ωB97M-V in C-PCM": -550.5}, {"member": "HOCl, as an oxidant", "ωB97M-V": -462.1, "PBE0-D3(BJ)": -437.6, "r²SCAN-D4": -454.8, "LC-ωPBE-D3(BJ)": -454.7, "CCSD(T)": -467.3, "ωB97M-V in C-PCM": -467.1}, {"member": "Cl₂, as an oxidant", "ωB97M-V": -391.3, "PBE0-D3(BJ)": -375.4, "r²SCAN-D4": -388.1, "LC-ωPBE-D3(BJ)": -387.7, "CCSD(T)": -389.5, "ωB97M-V in C-PCM": -389.5}, {"member": "Br₂, as an oxidant", "ωB97M-V": -302.1, "PBE0-D3(BJ)": -288.0, "r²SCAN-D4": -297.7, "LC-ωPBE-D3(BJ)": -299.4, "CCSD(T)": -296.6, "ωB97M-V in C-PCM": -300.3}], "agreement": {"margin": 4.0, "all methods": {"on_each_member's_sign": {"agree": 10, "disagree": 0}, "on_each_pair's_order": {"agree": 43, "disagree": 1, "too_close_to_tell": 1}}, "PBE0-D3(BJ) against ωB97M-V": {"on_each_member's_sign": {"agree": 10, "disagree": 0}, "on_each_pair's_order": {"agree": 43, "disagree": 0, "too_close_to_tell": 2}, "mean_difference": 20.1, "mean_absolute_difference_as_percent_of_the_mean_size": 7.0, "mean_absolute_difference_in_changes_between_members_as_percent_of_their_mean_size": 2.6}, "r²SCAN-D4 against ωB97M-V": {"on_each_member's_sign": {"agree": 10, "disagree": 0}, "on_each_pair's_order": {"agree": 43, "disagree": 0, "too_close_to_tell": 2}, "mean_difference": 7.24, "mean_absolute_difference_as_percent_of_the_mean_size": 2.5, "mean_absolute_difference_in_changes_between_members_as_percent_of_their_mean_size": 2.3}, "LC-ωPBE-D3(BJ) against ωB97M-V": {"on_each_member's_sign": {"agree": 10, "disagree": 0}, "on_each_pair's_order": {"agree": 43, "disagree": 0, "too_close_to_tell": 2}, "mean_difference": 9.84, "mean_absolute_difference_as_percent_of_the_mean_size": 3.4, "mean_absolute_difference_in_changes_between_members_as_percent_of_their_mean_size": 2.1}, "CCSD(T) against ωB97M-V": {"on_each_member's_sign": {"agree": 10, "disagree": 0}, "on_each_pair's_order": {"agree": 43, "disagree": 0, "too_close_to_tell": 2}, "mean_difference": 0.09, "mean_absolute_difference_as_percent_of_the_mean_size": 1.7, "mean_absolute_difference_in_changes_between_members_as_percent_of_their_mean_size": 3.0}, "ωB97M-V in C-PCM against ωB97M-V": {"on_each_member's_sign": {"agree": 10, "disagree": 0}, "on_each_pair's_order": {"agree": 43, "disagree": 0, "too_close_to_tell": 2}, "mean_difference": -1.24, "mean_absolute_difference_as_percent_of_the_mean_size": 0.9, "mean_absolute_difference_in_changes_between_members_as_percent_of_their_mean_size": 1.6}}}]}